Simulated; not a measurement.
{"formula": "CrOCl", "space_group": "Pmmn", "property": "the gap and the moments in a hybrid functional", "method": {"name": "a hybrid functional, starting from the crystal as relaxed in r²SCAN+U+rVV10 (U = 1 eV on Cr)", "program": "dft", "settings": {"hybrid": "r2SCAN0"}, "run_in": "r²SCAN0", "as_run": ["The DFT code calculated the crystal as relaxed in r²SCAN+U+rVV10, with no atom moved and in its magnetic order, in r²SCAN0, which has 25% exact exchange at every range, with the rest of exchange and correlation from r²SCAN."], "in_general": "Bands and any moments are made self-consistent in the hybrid from the ground state's magnetic order, with atoms held and without spin–orbit coupling. The less a crystal screens, the more exact exchange it needs. In our tests against 125 nonmagnetic solids' measured gaps, HSE06 was mostly nearer where PBE0 gave under 5 eV, which averaged 0.5 too wide. PBE0 was nearer above. Beyond 6.5 eV both fell short. The DFT code gives the levels and the moments, and our own scripts find the band edges among them."}, "values": {"band_gap_by_r²SCAN0_in_eV": 4.74}, "structure": {"origin_choice": 2, "cell": {"a": 3.19, "b": 3.858, "c": 7.706}, "sites": [["Cr", "2a", 0.25, 0.25, 0.1091], ["O", "2b", 0.25, 0.75, 0.0538], ["Cl", "2b", 0.25, 0.75, 0.6713]], "relaxed_in": "r²SCAN+U+rVV10 (U = 1 eV on Cr)", "starting_structure": "a calculated one from the Materials Project"}, "notes_on_the_results": {"notes": ["The DFT code calculated the crystal as relaxed in r²SCAN+U+rVV10, with no atom moved and in its magnetic order, in r²SCAN0, which has 25% exact exchange at every range, with the rest of exchange and correlation from r²SCAN.", "Band gap (r²SCAN0): 4.74 eV, indirect, from the zone-boundary point k = (0, 0, 0.5) to a point near k = (0.3, 0, 0.5). Both edges belong to the majority spin. The least direct gap within one spin is 4.97 eV, at the zone-boundary point k = (0, 0, 0.5). r²SCAN+U+rVV10's own gap is 1.87 eV, and its least direct gap within one spin is 2.04 eV. Here k is in the reciprocal axes of the conventional cell.", "Moments in r²SCAN0: Cr 2.49 (2.46 before) μB, with a net moment of 3.00 μB per formula unit."]}, "run_times": {"this_calculation": ["r²SCAN0 single point with band energies (6 atoms, 64 k-points, bands at 2 k-points, spin-polarised): 12 s on 16 vCPUs (AMD EPYC)."]}}